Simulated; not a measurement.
{"formula": "ZnGeSb2", "space_group": "I-42d", "property": "surface energy and band edges", "of": {"face": "(1 0 1)", "termination": "half a plane of Sb, with Zn at 0.68 Å, Sb at 1.33 Å and Ge at 2.04 Å beneath it as cut"}, "method": {"name": "r²SCAN+rVV10 on a slab, with HSE06 for the band edges that are marked so", "program": "dft", "known_error": "In our tests on ten faces, ionisation energies were on average 0.4 eV off in HSE06 and 0.8 in r²SCAN, and up to 1.1 and 1.7 too low (MgO), and seven faces' affinities 0.3 and 0.4 eV off on average, and up to 0.9 and 1.2; the surface energy is untested."}, "notes": ["The band edges are the crystal's own, and leave out the face's states in the gap.", "The cut leaves half of one plane on each side, and a face that ends in a whole plane can have very different values.", "The cut breaks 7.3 Zn–Sb (2.62 Å) and 2.4 Ge–Sb (2.65 Å) bonds per nm², for the two new faces together.", "The slab is bare and stoichiometric. A learned potential (PET-OMat) chose its cut and starting positions, from which r²SCAN+rVV10 relaxed it, with its middle held. A reconstruction may have been missed.", "The remaining notes are on the crystal's structure and ground state.", "With spin–orbit coupling a gap in r²SCAN+rVV10 is usually too narrow, so it needn't be nearer the real one than the gap without."], "caution": "Some of these results are doubtful; see the notes after them.", "structure": {"cell": {"a": 6.089, "c": 12.104}, "sites": [["Zn", "4a", 0, 0, 0], ["Ge", "4b", 0, 0, 0.5], ["Sb", "8d", 0.2455, 0.25, 0.125]], "relaxed_in": "r²SCAN+rVV10", "starting_structure": "a calculated one, made by putting other elements into a structure from the Materials Project or the Crystallography Open Database and relaxing it with the learned potential PET-OMat", "slab": {"atoms": 64, "thickness_A": 21.8, "surface_cell": {"a": 6.09, "b": 13.55, "gamma": 90.0}}}, "values": {"surface_energy_J_per_m2": 0.77, "ionisation_energy_eV": 4.25, "electron_affinity_eV": 4.01, "ionisation_energy_hse06_eV": 4.32, "electron_affinity_hse06_eV": 3.71, "gap_at_face_eV": 0.09, "empty_surface_states_below_conduction_bottom_eV": 0.15, "tensile_surface_stress_averaged_over_directions_N_per_m": 1.3, "outer_atoms_move_out_from_slab_middle_A": {"Sb": -0.18}}, "ground_state": {"method": "r²SCAN+rVV10", "program": "dft", "energy_above_hull_meV_per_atom": 15, "magnetic_order": "none"}, "notes_on_the_results": {"notes": ["The values leave out spin–orbit coupling, which takes the crystal's gap from 0.23 to 0.00 eV, and can move both band edges. If it inverts the bands, the real face may have states that cross the gap.", "Another cut of this face gives 0.76 J/m², as the mean of its two sides.", "Another cut of this face gives 0.73 J/m², as the mean of its two sides.", "The remaining notes are on the crystal's structure and ground state.", "In r²SCAN+rVV10, a gap as narrow as this crystal's is often half the real one, or less."]}, "run_times": {"this_property": ["The learned potential PET-OMat, first guess at the structure, which DFT may not use (8 atoms): 10 s on 4 vCPUs (AMD EPYC).", "The learned potential PET-OMat, screening and relaxations of candidate slabs, 3 runs (at most 128 atoms): from 28 s (1 face) to 4.7 min (13 faces) on 16 vCPUs (AMD EPYC), summing to 6.8 min.", "r²SCAN+rVV10 single point, 26 runs: from 14 s (16 atoms, 96 k-points) to 5.1 min (32 atoms, 72 k-points, cell with vacuum) on 16 vCPUs, summing to 33 min.", "r²SCAN+rVV10 single point, 4 runs: from 15 s (8 atoms, 128 k-points) to 50 s (16 atoms, 105 k-points) on 4 vCPUs (AMD EPYC), summing to 2.2 min.", "r²SCAN+rVV10 relaxation in a fixed cell, 11 runs (cell with vacuum): from 27 s (24 atoms, 9 k-points, 6 steps) to 1.9 min (48 atoms, 8 k-points, 13 steps) on 16 vCPUs (AMD EPYC), summing to 13 min.", "HSE06 single point with band energies, 2 runs (8 atoms, 75 k-points): 26 s (bands at 4 k-points) and 29 s (bands at 3 k-points) on 16 vCPUs (AMD EPYC).", "r²SCAN+rVV10 single point with band energies (8 atoms, 75 k-points, bands at 1 k-point): 8 s on 4 vCPUs (AMD EPYC).", "r²SCAN+rVV10 single point with band energies, 4 runs (cell with vacuum): from 68 s (40 atoms, 16 k-points, bands at 20 k-points) to 2.9 min (64 atoms, 12 k-points, bands at 17 k-points) on 16 vCPUs (AMD EPYC), summing to 9.1 min.", "HSE06 single point, 5 runs (cell with vacuum): from 80 s (24 atoms, 9 k-points) to 4.5 min (48 atoms, 6 k-points) on 16 vCPUs (AMD EPYC), summing to 16 min.", "Together these used 21 vCPU-hours.", "These runs were for 6 cuts of its faces together."]}}